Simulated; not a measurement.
{"series": "Ta(CH3O)4* → Ta(CH3O)3* + CH3O* on Al₃Ta(110)", "what_changes": "the layer that covers the face", "about": "These values are gathered from the members' own records, and the series may have further members that aren't given here. A pair of members is compared in the methods that have both. The methods disagree on it if two put it in opposite orders, each by more than any stated margin, and it's otherwise too close to tell if one is within that margin. Signs are counted likewise. A percentage is null where the mean size is within the margin. Agreement between methods doesn't show that they're right.", "quantities": [{"quantity": "the top above the reactants, in eV", "methods_and_checks": ["Plane-wave PAW DFT. rev-vdW-DF2 made the structures and vibrations, from starts that learned potentials proposed, and r²SCAN+rVV10, optB88-vdW and RPBE are single points on those structures. optB88-vdW is close kin to rev-vdW-DF2, so their agreement shows little. RPBE has no dispersion, so it binds large fragments too weakly, to the slab and to each other. A star marks what is adsorbed. Energies are electronic, with no zero-point energy unless they say so. PET-MAD ran with D3 dispersion. A covered cell keeps its whole layer, and no barrier to getting through that is counted. Against 15 barriers of small molecules on Ru, Rh, Ir and NiAl, derived from measurements (three are those of functionals that match molecular beams, one of them RPBE), the mean absolute error was 0.41 eV (46% of the mean size) in rev-vdW-DF2, 0.50 (55%) in r²SCAN+rVV10, 0.35 (39%) in optB88-vdW and 0.16 (18%) in RPBE. On average rev-vdW-DF2 put the 7 from the gas 0.56 eV (77%) too low, the 5 splittings on the surface 0.29 eV (31%) too low and the 3 recombinations 0.28 eV (22%) too high. In rev-vdW-DF2, 29 differences between them of over 0.2 eV (0.87 on average) were 58% off, and 86% had the right sign. So rev-vdW-DF2 missed our pass mark (0.2 eV and 25%, with differences under 50% off and 85% right in sign). RPBE met it. Trends between faces are barely tested. No measured case had a halogen, a precursor or a large ligand, or was on Mo or a silicide. That check is of clean faces. Among spectators only two values were checked, water's binding among O on Ru and CO's barrier to burning among O on Rh (with 0.44 of a layer, against the measured 0.5), and the mean absolute error was 0.18 eV (20% of the mean size) in rev-vdW-DF2, 0.33 (37%) in r²SCAN+rVV10, 0.18 (21%) in optB88-vdW and 0.27 (30%) in RPBE. These are too few for a pass."], "members": [{"member": "none", "rev-vdW-DF2": 1.05, "r²SCAN+rVV10": 1.19, "optB88-vdW": 1.04, "RPBE": 0.64}, {"member": "O*, 15 in the cell, or 10.8 a nm²", "note": "Its own record lists doubts. ", "r²SCAN+rVV10": 1.61, "optB88-vdW": 1.2, "RPBE": 0.9}]}]}